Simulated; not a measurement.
{"formula": "Hf3Fe8Sn", "space_group": "R3m", "property": "magnetic ground state among collinear orders", "method": {"name": "r²SCAN", "program": "dft", "known_error": "On metals of V to Ni other than oxides and halides in our tests, it told rightly whether a magnet has a net moment or is an antiferromagnet in 82 of 96, made strong magnets' net moments 14% too large on average, and gave moments to 13 of 22 that have no magnetic order. Its competing phases and elements may have used any of our builds. Put on one zero, their energies agreed within 0.13 meV per atom in nine of ten, but about one magnetic run in fifty ended in another state."}, "notes": ["The moments are spins alone, and a site's is that within a sphere whose radius is about 0.4 of its atom's shortest bond.", "A label such as Hf1 counts that element's sites, in the structure's order.", "The values with spin–orbit coupling rest on a further run, with no atom moved and the spins started along c. All the others leave it out.", "Moments that are too large can reverse the polarisation's sign, as they do in iron.", "In our tests r²SCAN made most magnetic metals' net moments too large, a few by over half. A weak moment can be several times too large, and even a large one may not be real."], "caution": "Some of these results are doubtful; see the notes after them.", "structure": {"cell": {"a": 4.968, "c": 24.328}, "sites": [["Hf", "3a", 0, 0, 0], ["Hf", "3a", 0, 0, 0.1257], ["Hf", "3a", 0, 0, 0.502], ["Fe", "3a", 0, 0, 0.3132], ["Fe", "3a", 0, 0, 0.813], ["Fe", "9b", 0.166, 0.834, 0.3971], ["Fe", "9b", 0.1676, 0.8324, 0.8956], ["Sn", "3a", 0, 0, 0.6268]], "relaxed_in": "r²SCAN", "starting_structure": "a calculated one from the Alexandria database"}, "values": {"magnetic_order": "ferrimagnetic", "kind_of_order_is_decided_in_this_method": true, "net_moment_μB_per_formula_unit": 15.97, "magnetisation_T": 1.07, "site_moments_μB": {"Hf1": -0.6, "Hf2": -0.57, "Hf3": -0.54, "Fe1": 2.49, "Fe2": 2.47, "Fe3": 2.47, "Fe4": 2.52, "Sn": -0.04}, "spin_polarisation_at_fermi_level_percent": -8, "with_spin_orbit": {"sizes_of_spin_moments_μB": {"Hf": 0.57, "Fe": 2.49}, "net_spin_moment_μB_per_formula_unit": 16.01}, "without_it_on_the_same_k_points": {"sizes_of_spin_moments_μB": {"Hf": 0.57, "Fe": 2.49}, "net_spin_moment_μB_per_formula_unit": 15.98}, "list_of_orders": [{"order": "parallel spins on Fe1, Fe2, Fe3 and Fe4 with Hf1, Hf2 and Hf3 opposed", "energy_meV_per_magnetic_atom": 0}, {"order": "spins opposed in none of the Fe2–Fe3 pairs at 2.47 Å, none of the Fe2–Fe4 pairs at 2.47 Å, none of the Fe1–Fe3 pairs at 2.49 Å and all of the Fe1–Fe4 pairs at 2.50 Å", "energy_meV_per_magnetic_atom": 41}, {"order": "spins opposed in none of the Fe2–Fe3 pairs at 2.47 Å, none of the Fe2–Fe4 pairs at 2.47 Å, all of the Fe1–Fe3 pairs at 2.49 Å and none of the Fe1–Fe4 pairs at 2.50 Å", "energy_meV_per_magnetic_atom": 73}]}, "ground_state": {"method": "r²SCAN", "program": "dft", "energy_above_hull_meV_per_atom": 0}, "notes_on_the_results": {"notes": ["By their coarse meshes of k-points, the list's energies can be several meV off.", "The polarisation is averaged over about 0.1 eV, and is negative since it favours the minority spin.", "This is the lowest state found from 20 collinear starts. The list's distances and energies, per Fe, are from rougher runs with fewer k-points, on the structure relaxed from parallel spins. With the two compared states relaxed and with the full k-points, the best other state whose large spins aren't parallel lies 35 meV per Fe higher. The best other state turns over less often than the simplest orders do, as with two layers up and two down, or unevenly, as with one spin in four. Against parallel spins, the lowest of the simplest lies at +112 meV per Fe with the full k-points. The list leaves out further states, from +93 up."]}}